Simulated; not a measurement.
{"formula": "MgRh2P", "space_group": "Pnma", "property": "electric field gradients and quadrupole couplings", "method": {"name": "r²SCAN", "program": "dft", "known_error": "In our tests on 74 crystals, 83 quadrupole couplings of various elements lay typically 10% from the measured ones, and within 25% four times in five, though small ones can be far off."}, "notes": ["The gradients are for atoms at rest. Vzz is the tensor's principal value of largest size. A coupling is the size of eQVzz/h, for the isotope's tabulated quadrupole moment Q (Stone, IAEA, INDC(NDS)-0833, 2021)."], "caution": "Some of these results are doubtful; see the notes after them.", "values": {"sites": {"Mg": {"Vzz_1e21_V_per_m2": -1.09, "asymmetry": 0.54, "Vzz_axis": "along b", "isotope": "25Mg", "quadrupole_coupling_size_MHz": 5.23, "highest_NQR_line_MHz": 1.49}, "Rh": {"Vzz_1e21_V_per_m2": 2.9, "asymmetry": 0.33}, "P": {"Vzz_1e21_V_per_m2": -2.2, "asymmetry": 0.87}}}, "structure": {"cell": {"a": 6.1, "b": 6.877, "c": 5.446}, "sites": [["Mg", "4c", 0.0189, 0.25, 0.0737], ["Rh", "8d", 0.1695, 0.5418, 0.3374], ["P", "4c", 0.1163, 0.25, 0.566]], "relaxed_in": "r²SCAN", "starting_structure": "a calculated one from the Open Quantum Materials Database"}, "ground_state": {"method": "r²SCAN", "program": "dft", "energy_above_hull_meV_per_atom": 0, "magnetic_order": "none"}, "notes_on_the_results": {"notes": ["At Rh and P, a coarser mesh of k-points may change the gradient by up to a quarter, or by 0.04 × 10²¹ V/m² where it is small.", "Where the asymmetry is near 1, Vzz's sign and axis say little."]}, "run_times": {"this_property": ["r²SCAN single point with electric field gradients, 2 runs (16 atoms): 13 s (420 k-points) and 21 s (864 k-points) on 16 vCPUs (AMD EPYC)."]}}